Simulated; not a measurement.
{"step": "RuCp2* → Ru(Cp)* + (Cp)*", "abbreviations": {"Cp": "cyclopentadienyl, C5H5"}, "face": "Ru(10-11)", "about": "Part of a network of reactions for the thermal atomic layer deposition of Ru on itself. The slab was cut from the crystal at rev-vdW-DF2's lattice (a = 2.711, c = 4.276 Å), and is 6.5 Å thick, with its lowest 50% of atoms held. In rev-vdW-DF2 its surface energy is 10% above that of the lowest face that was tried, (0001). In rev-vdW-DF2's tests of this slab with Cl, CO and an adatom, a finer k-mesh than the energies' moved an energy of adsorption by up to 0.02 eV (1.0%), a wider cell (where the site was the same) by 0.008 eV (0.4%), and more held layers by 0.09 eV (4.8%), where the percentages are of those energies' mean size.", "method": "Plane-wave PAW DFT in our DFT code. rev-vdW-DF2 made the structures and vibrations, from starts that learned potentials proposed, and r²SCAN+rVV10, optB88-vdW and RPBE are single points on those structures. optB88-vdW is close kin to rev-vdW-DF2, so their agreement shows little, and RPBE has no dispersion, so it binds large fragments too weakly. A star marks what is adsorbed. Each fragment is alone in its cell on a clean face, where a film that grows is crowded and rough. Energies are electronic, with no zero-point energy unless they say so. The slab is Ru96, with its lowest 48 atoms held, in a cell of 1.59 nm² by 27.5 Å, with a dipole correction. Its k-mesh is 2×2 shifted for structures and 2×2 shifted for energies, which are extrapolated from a Gaussian smearing of 0.2 eV. Each energy had a search for lower electronic states. rev-vdW-DF2's also tested for a magnet, and the other methods have spin only where it found one. Wavenumbers are with the slab held still, so by the reduced mass the stretch of a bond to one of its atoms is too low, by up to about half where that atom is much the lighter. Reactants and products are each at their lowest found, and apart, from runs that aren't among those timed here. For a metal complex that any cycle doses, a whole silane, H2, O2, O3 and N2O, that is only among the forms in which it lands from the gas. Free molecules and solids were relaxed in rev-vdW-DF2 too, in cells and meshes of their own, and each method has one cutoff for them and the slab. Atoms count as bonded within 1.22 times the sum of their covalent radii plus 0.1 Å, and hollows of different stacking aren't told apart.", "search": "The learned potential PET-MAD began 32 scans, and refined the lowest, which it also tried at 24 other places. Another learned potential climbed from 32 copies of the lowest tops. DFT tried 3 of the lowest paths, and a lower one may exist. Moves between sites and conformers are taken to be faster than the step. One calculator jumped between all these structures, which is the likely cause of any warning on its trajectory's energy.", "known_errors": ["Against 15 barriers of small molecules on Ru, Rh, Ir and NiAl, derived from measurements (three are those of functionals that match molecular beams, one of them RPBE), the mean absolute error was 0.41 eV (46% of the mean size) in rev-vdW-DF2, 0.50 (55%) in r²SCAN+rVV10, 0.35 (39%) in optB88-vdW and 0.16 (18%) in RPBE. On average rev-vdW-DF2 put the 7 from the gas 0.56 eV (77%) too low, the 5 splittings on the surface 0.29 eV (31%) too low and the 3 recombinations 0.28 eV (22%) too high. In rev-vdW-DF2, 29 differences between them of over 0.2 eV (0.87 on average) were 58% off, and 86% had the right sign. So rev-vdW-DF2 missed our pass mark (0.2 eV and 25%, with differences under 50% off and 85% right in sign). RPBE met it. Trends between faces are barely tested. No measured case had a halogen, a precursor or a large ligand, or was on Mo or a silicide.", "In all 26 whole reactions that were checked against tabulated enthalpies (of metal halides, carbonyls and RuO₄), all four methods put the way from the gaseous precursor to the film too far uphill, by a mean 1.6 to 1.9 eV a molecule (47% to 57% of the mean size). Their spread doesn't show this error, and how it's shared among the steps is unknown.", "A random 162 steps were searched again on PET-MAD alone, about three times as hard and from another seed. In rev-vdW-DF2 its top was over 0.1 eV lower (about 14% of a typical barrier) in 24, and that much higher in 11. Only 10 of the lower ones were converged saddles that lead to the products, and those were at most 0.5 eV lower.", "As a test of the program alone, VASP made r²SCAN+rVV10 single points on the same structures for 1099 steps of smaller fragments without spin. Its barriers differed from our DFT code's by a mean 0.004 eV (0.6% of their mean size), and by at most 0.03."], "outcome": "The top is a saddle that was converged on DFT's forces, with a negative curvature along its mode. DFT relaxations from its two sides gave the structures before and after it. Those could stop at 0.05 eV/Å, so either may be a shelf and no true minimum. The saddle's mode hardly changes the reacting Ru–C distance, so it's mainly another motion, such as a turn, a slide or an approach to the slab.", "top_above_the_reactants_eV": {"rev-vdW-DF2": 1.25, "r²SCAN+rVV10": 1.27, "optB88-vdW": 1.22, "RPBE": 1.23, "range": "0.05 eV, 4% of their mean size (0.05 eV without RPBE)"}, "top_above_the_free_molecule_eV": {"rev-vdW-DF2": -0.08, "r²SCAN+rVV10": -0.36, "optB88-vdW": -0.03, "RPBE": 1.54, "range": "1.90 eV, 378% of their mean size (0.33 eV without RPBE)", "signs": "differ, but only by RPBE's"}, "reaction_energy_eV": {"rev-vdW-DF2": -3.06, "r²SCAN+rVV10": -3.21, "optB88-vdW": -2.98, "RPBE": -2.39, "range": "0.82 eV, 28% of their mean size (0.23 eV without RPBE)", "signs": "agree"}, "rates": {"about": "By transition-state theory, at kT/h over the highest in free energy of the top and the two sides, with no tunnelling, diffusion or count of equivalent paths. Where two fragments meet, a constant is per site, and is to be multiplied by both coverages. The adsorbate's atoms vibrate harmonically on a rigid slab, with imaginary modes and those under 50 cm⁻¹ raised to that, which understates the entropy of what is loosely bound.", "°C": [200, 300, 400], "forward": {"rev-vdW-DF2_zero_point_change_to_the_top_eV": -0.07, "rev-vdW-DF2_prefactor_over_the_top_at_300_°C_per_s": "5.4e+12", "log10_rate_constant_per_s": {"rev-vdW-DF2": [0.1, 2.4, 3.9], "r²SCAN+rVV10": [-0.1, 2.1, 3.7], "optB88-vdW": [0.4, 2.6, 4.1], "RPBE": [0.3, 2.5, 4.0], "range": [0.5, 0.5, 0.4], "range_without_RPBE": [0.5, 0.5, 0.4]}}, "backward": {"rev-vdW-DF2_zero_point_change_to_the_top_eV": -0.01, "rev-vdW-DF2_prefactor_over_the_top_at_300_°C_per_s": "8.2e+12", "log10_rate_constant_per_s": {"rev-vdW-DF2": [-32.8, -24.8, -19.2], "r²SCAN+rVV10": [-34.7, -26.4, -20.5], "optB88-vdW": [-31.7, -23.9, -18.4], "RPBE": [-25.5, -18.8, -14.1], "range": [9.2, 7.6, 6.4], "range_without_RPBE": [3.0, 2.5, 2.1]}}, "from_the_gas": {"about": "Of an ideal gas that is trapped at every collision, and then either leaves or takes this step, on 15 sites a nm².", "collisions_per_site_and_s_at_10_Pa": [5300.0, 4800.0, 4500.0], "log10_chance_per_collision": {"rev-vdW-DF2": [-2.2, -2.4, -2.5], "r²SCAN+rVV10": [-0.1, -0.3, -0.5], "optB88-vdW": [-2.8, -2.9, -2.9], "RPBE": [-19.5, -16.6, -14.6], "range": [19.4, 16.3, 14.1], "range_without_RPBE": [2.7, 2.6, 2.4]}}}, "in_rev-vdW-DF2": {"apart": {"RuCp2*": "C to 1 Ru (×5)", "Ru(Cp)*": "Ru to 4 Ru", "(Cp)*": "C to 1 Ru (×3); C to 2 Ru (×2)"}, "along_the_path": {"before": {"eV_against_the_top_on_the_structures_mesh": -1.19, "parting_Ru1–C16_Å": 2.24, "bonded": "C to 1 Ru (×4)"}, "top": {"eV_against_the_top_on_the_structures_mesh": 0.0, "parting_Ru1–C16_Å": 2.27, "bonded": "C to 1 Ru (×5)"}, "after": {"eV_against_the_top_on_the_structures_mesh": -3.76, "parting_Ru1–C16_Å": 3.62, "bonded": "Ru to 4 Ru; C to 1 Ru (×5)"}}, "at_the_top": {"bonds_to_the_slab_Å": {"C12–Ru(s)": [2.25], "C14–Ru(s)": [2.11], "C16–Ru(s)": [2.23], "C18–Ru(s)": [2.19], "C20–Ru(s)": [2.3]}, "own_bonds_Å": {"Ru1–C2": 2.12, "Ru1–C4": 2.1, "C2–C4": 1.45, "Ru1–C6": 2.14, "C4–C6": 1.45, "Ru1–C8": 2.15, "C6–C8": 1.43, "Ru1–C10": 2.15, "C2–C10": 1.43, "C8–C10": 1.44, "Ru1–C14": 2.27, "C12–C14": 1.48, "Ru1–H15": 1.94, "C14–H15": 1.15, "Ru1–C16": 2.27, "C14–C16": 1.5, "C16–C18": 1.46, "C12–C20": 1.43, "C18–C20": 1.47}, "bader_charge_e": -0.12, "bader_charges_e": {"Ru1": 0.57, "C2": -0.07, "C4": -0.08, "C6": -0.09, "C8": -0.1, "C10": -0.1, "C12": -0.12, "C14": -0.28, "C16": -0.29, "C18": -0.12, "C20": -0.12}, "work_function_eV": {"clean": 5.2, "with_it": 3.89}, "d_band_centre_of_the_bonded_atoms_when_clean_eV": -1.37, "largest_move_of_a_slab_atom_Å": 0.15, "wavenumbers_cm-1": "35i 33 44 50 68 83 98 128 156 292 344 388 401 417 448 485 549 554 586 620 629 734 745 749 791 796 802 812 813 848 858 873 882 889 938 957 973 989 1002 1034 1035 1039 1090 1192 1218 1236 1262 1300 1328 1332 1339 1378 1395 2499 2931 3075 3083 3091 3095 3124 3131 3144 3151", "structure_Å": "Ru1 0.00 0.00 3.96; C2 -0.18 -2.04 4.49; H3 -0.86 -2.74 3.99; C4 1.17 -1.74 4.08; H5 1.68 -2.16 3.22; C6 1.71 -0.77 5.01; H7 2.70 -0.34 4.97; C8 0.68 -0.46 5.95; H9 0.76 0.27 6.75; C10 -0.49 -1.25 5.65; H11 -1.43 -1.24 6.19; C12 -1.91 1.75 1.98; H13 -2.94 1.64 2.32; C14 -0.95 0.62 2.00; H15 -1.22 -0.38 2.50; C16 0.40 1.25 2.11; H17 1.35 0.70 2.24; C18 0.25 2.70 2.10; H19 0.94 3.39 2.58; C20 -1.19 2.98 1.99; H21 -1.62 3.93 2.31; Ru(s) -1.77 2.43 -0.16; Ru(s) -0.90 -0.12 0.02; Ru(s) 0.91 2.07 0.11"}}, "notes": ["RuCp2* is taken as it lands from the gas, with no full bond from its Ru to the slab. A form with one may be much lower, and may be the one in which it lands on another face.", "Whatever has over nine atoms other than H is in a wider cell than the rest. Each energy is taken against its own cell's clean slab.", "In RPBE the reactant lies above the free molecule at this structure, so that method's rates here mean little."], "run_times": ["a search for a fragment's poses with the learned potential PET-MAD (117 atoms): 1,243 s on 16 vCPUs (AMD EPYC).", "a search for a step's saddles with the learned potential PET-MAD (117 atoms): 3,710 s on 16 vCPUs (Intel Xeon).", "rev-vdW-DF2 search for a saddle and its ends in our DFT code, with the learned potential PET-MAD choosing the steps (117 atoms): 4,829 s on 16 vCPUs (AMD EPYC).", "rev-vdW-DF2 relaxation of a slab in our DFT code (96 atoms): 107 s on 16 vCPUs (Intel Xeon).", "rev-vdW-DF2 single point on a slab in our DFT code, with a search for lower electronic states, 3 runs (96 to 117 atoms): 41 to 1,800 s each on 16 vCPUs (AMD EPYC, Intel Xeon).", "r²SCAN+rVV10 single point on a slab in our DFT code, with a search for lower electronic states, 2 runs (96 to 117 atoms): 284 to 878 s each on 16 vCPUs (AMD EPYC, Intel Xeon).", "optB88-vdW single point on a slab in our DFT code, with a search for lower electronic states, 2 runs (96 to 117 atoms): 58 to 134 s each on 16 vCPUs (AMD EPYC, Intel Xeon).", "RPBE single point on a slab in our DFT code, with a search for lower electronic states, 2 runs (96 to 117 atoms): 48 to 177 s each on 16 vCPUs (AMD EPYC, Intel Xeon).", "searches for saddles and their ends with a learned potential, and not DFT (117 atoms): 36 s on one shared H100.", "rev-vdW-DF2 force constants of an adsorbate by finite differences in our DFT code, 4 runs (117 atoms): 1,307 to 2,298 s each on 16 vCPUs (AMD EPYC, Intel Xeon)."]}